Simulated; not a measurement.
{"formula": "C17H15BrN2O3", "space_group": "P-1", "property": "spin–orbit splittings at the band edges", "method": {"name": "r²SCAN with spin–orbit coupling", "program": "dft", "known_error": "In our tests on 11 semiconductors with no atom heavier than tellurium, r²SCAN's split-off energies were typically 5% under the measured ones (in Carrier and Wei, arXiv:cond-mat/0403409), while its gaps are usually too narrow, and its spin splittings have had only one test against measurement (Sakano et al., arXiv:1205.3005)."}, "notes": ["The bands, and so the gap, were made self-consistent with spin–orbit coupling, with no atom moved.", "The crystal has an inversion, which with time reversal keeps every level twofold, so no band's spins are split.", "Coordinates of k are in the reciprocal axes of the conventional cell.", "The remaining notes are on the crystal's structure and ground state.", "In a crystal of molecules, the gap in r²SCAN+rVV10 was typically 35 to 45% narrower than by G₀W₀ in our tests."], "values": {"r²SCAN_gap_without_the_coupling_eV": 3.78, "r²SCAN_gap_with_the_coupling_eV": 3.78, "valence_top_at": "near k = (0.06, 0.47, −0.4)", "conduction_bottom_at": "near k = (0.29, 0.25, 0.25)", "valence_spin_splitting_meV": 0, "valence_spin_splitting_coefficient_α_eV_Å": 0, "conduction_spin_splitting_meV": 0, "conduction_spin_splitting_coefficient_α_eV_Å": 0}, "structure": {"cell": {"a": 7.713, "b": 9.487, "c": 11.29, "alpha": 87.8, "beta": 79.83, "gamma": 71.97}, "sites": [["C", "2i", 0.0096, 0.2255, 0.3989], ["C", "2i", 0.0291, 0.6209, 0.597], ["C", "2i", 0.0464, 0.9164, 0.264], ["C", "2i", 0.0573, 0.4528, 0.3143], ["C", "2i", 0.1375, 0.146, 0.3048], ["C", "2i", 0.1703, 0.7701, 0.8694], ["C", "2i", 0.1871, 0.3712, 0.2203], ["C", "2i", 0.1992, 0.087, 0.8439], ["C", "2i", 0.2041, 0.9824, 0.2741], ["C", "2i", 0.2271, 0.2188, 0.2159], ["C", "2i", 0.3268, 0.9799, 0.1492], ["C", "2i", 0.3233, 0.8857, 0.3597], ["C", "2i", 0.3266, 0.9374, 0.4727], ["C", "2i", 0.4251, 0.7392, 0.3254], ["C", "2i", 0.4298, 0.8437, 0.5505], ["C", "2i", 0.4677, 0.3008, 0.4843], ["C", "2i", 0.4703, 0.3527, 0.5976], ["H", "2i", 0.0257, 0.5723, 0.3179], ["H", "2i", 0.0605, 0.8282, 0.531], ["H", "2i", 0.128, 0.5578, 0.5229], ["H", "2i", 0.1139, 0.6931, 0.9254], ["H", "2i", 0.1222, 0.1932, 0.8896], ["H", "2i", 0.2004, 0.7352, 0.775], ["H", "2i", 0.2902, 0.1069, 0.7639], ["H", "2i", 0.2493, 0.0502, 0.5016], ["H", "2i", 0.2948, 0.7756, 0.9], ["H", "2i", 0.2797, 0.0136, 0.9043], ["H", "2i", 0.3863, 0.3725, 0.4237], ["H", "2i", 0.3911, 0.4655, 0.6259], ["H", "2i", 0.4226, 0.1406, 0.0517], ["H", "2i", 0.4219, 0.6975, 0.2381], ["H", "2i", 0.4313, 0.8856, 0.6382], ["O", "2i", 0.0274, 0.9104, 0.8879], ["O", "2i", 0.0273, 0.8078, 0.3201], ["O", "2i", 0.4002, 0.8722, 0.0813], ["N", "2i", 0.0739, 0.015, 0.8094], ["N", "2i", 0.3436, 0.1176, 0.1287], ["Br", "2i", 0.3063, 0.4676, 0.0962]], "relaxed_in": "r²SCAN+rVV10", "starting_structure": "a measured one from the Crystallography Open Database"}, "ground_state": {"method": "r²SCAN+rVV10", "program": "dft", "energy_above_hull_meV_per_atom": 284, "magnetic_order": "none"}, "notes_on_the_results": {"notes": ["Without the coupling, neither edge is a threefold level that lies clear of the other bands, so no split-off energy is given.", "The remaining notes are on the crystal's structure and ground state.", "Its volume ends 5% smaller than in the measured structure from which it began. The calculation leaves out thermal and zero-point expansion."]}, "run_times": {"this_property": ["r²SCAN single point, 2 runs (76 atoms): 14 s (12 k-points) and 57 s (60 k-points) on 16 vCPUs (Intel Xeon).", "r²SCAN single point with band energies, 2 runs (76 atoms, 12 k-points): 30 s (bands at 70 k-points) and 38 s (bands at 45 k-points) on 16 vCPUs.", "r²SCAN+SOC single point with band energies (76 atoms, 12 k-points, with a search for the band edges over many further k-points): 56 s on 16 vCPUs (Intel Xeon).", "Together these used 52 vCPU-minutes."]}}